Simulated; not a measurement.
{"step": "H2* → 2 H*", "covered_by": "Si*, 18 in the cell, or 16.2 a nm²", "face": "Mo(321)", "about": "Part of a network of reactions for the thermal atomic layer deposition of Mo on itself. The slab was cut from the crystal at rev-vdW-DF2's lattice (a = 3.149 Å), and is 8.2 Å thick, with its lowest 45% of atoms held. It has narrow (110) terraces, between close-packed steps. In rev-vdW-DF2's tests of this slab with Cl, CO and an adatom, a finer k-mesh than the energies' moved an energy of adsorption by up to 0.02 eV (0.9%), a wider cell (where the site was the same) by 0.010 eV (0.5%), and more held layers by 0.007 eV (0.4%), where the percentages are of those energies' mean size.", "method": "Plane-wave PAW DFT in our DFT code. rev-vdW-DF2 made the structures and vibrations, from starts that learned potentials proposed, and r²SCAN+rVV10, optB88-vdW and RPBE are single points on those structures. optB88-vdW is close kin to rev-vdW-DF2, so their agreement shows little. RPBE has no dispersion, so it binds large fragments too weakly, to the slab and to each other. A star marks what is adsorbed. Energies are electronic, with no zero-point energy unless they say so. PET-MAD ran with D3 dispersion. The slab is Mo66, with its lowest 30 atoms held, in a cell of 1.11 nm² by 27.5 Å, with a dipole correction. Its k-mesh is 2×2 shifted for structures and 3×3 for energies, which are extrapolated from a Gaussian smearing of 0.2 eV. Each energy had a search for lower electronic states. rev-vdW-DF2's also tested for a magnet, and the other methods have spin only where it found one. In a bond or a structure the slab's atoms are marked (s) and the layer's (l), and z is from the slab's highest atom under the layer alone. Atoms count as bonded within 1.22 times the sum of their covalent radii plus 0.1 Å, and hollows of different stacking aren't told apart. Wavenumbers are with the slab held still, so by the reduced mass the stretch of a bond to one of its atoms is too low, by up to about half where that atom is much the lighter. The layer is held still too, so the stretch of a heavy atom's bond to one of its light atoms can be several times too low. The layer serves as the surface. Its atoms stay near their places in the lowest arrangement found in which all touch the slab, and none of the slab's moves by over about 1.8 Å. Each energy is taken against that layer alone. Whatever the equation names is added to the whole layer. Whether such a layer would form, or last at a process's temperature, isn't tested here. Each reactant and product is at its lowest found, in a cell of its own with the whole layer. But H2* was sought by landing the free molecule, so a lower form may lie behind a barrier. A path may pass through such a form, and the values still count from the given one.", "the_layer_alone_in_rev-vdW-DF2": {"copies_by_their_bonds": {"Si to 3 Mo": 5, "Si to 2 Mo": 4, "Si to 6 Mo": 4, "Si to 1 Mo": 2, "Si to 4 Mo": 2, "Si to 5 Mo": 1}, "contacts_of_bonding_length_between_copies": {"Si–Si": 29}}, "search": "The learned potential PET-MAD began 18 scans and 40 guesses with the bonds half made, and refined the lowest. DFT tried 3 of its lowest paths, and a lower one may exist. Moves between sites are taken to be faster than the step.", "known_errors": ["Against 15 barriers of small molecules on Ru, Rh, Ir and NiAl, derived from measurements (three are those of functionals that match molecular beams, one of them RPBE), the mean absolute error was 0.41 eV (46% of the mean size) in rev-vdW-DF2, 0.50 (55%) in r²SCAN+rVV10, 0.35 (39%) in optB88-vdW and 0.16 (18%) in RPBE. On average rev-vdW-DF2 put the 7 from the gas 0.56 eV (77%) too low, the 5 splittings on the surface 0.29 eV (31%) too low and the 3 recombinations 0.28 eV (22%) too high. In rev-vdW-DF2, 29 differences between them of over 0.2 eV (0.87 on average) were 58% off, and 86% had the right sign. So rev-vdW-DF2 missed our pass mark (0.2 eV and 25%, with differences under 50% off and 85% right in sign). RPBE met it. Trends between faces are barely tested. No measured case had a halogen, a precursor or a large ligand, or was on Mo or a silicide.", "That check is of clean faces. Among spectators only two values were checked, water's binding among O on Ru and CO's barrier to burning among O on Rh (with 0.44 of a layer, against the measured 0.5), and the mean absolute error was 0.18 eV (20% of the mean size) in rev-vdW-DF2, 0.33 (37%) in r²SCAN+rVV10, 0.18 (21%) in optB88-vdW and 0.27 (30%) in RPBE. These are too few for a pass.", "A lower arrangement may exist. A fragment that is no step's reactant has seldom had such a start.", "Of 161 random states and tops on covered faces, a search twice as long from another seed found one lower by over 0.1 eV for 29 (18%), by 1.12 eV at most, and only a higher one for 25. It found one for 1 of the 2 that had none.", "In 14 random cases with no spin in the narrower cells, VASP's r²SCAN+rVV10 gave the saddles' heights over their two ends within 0.008 eV of this program's on average (1.0% of their mean size), and 0.04 eV at worst."], "outcome": "The top is a saddle that was converged on DFT's forces, with a negative curvature along its mode. DFT relaxations from its two sides gave the structures before and after it. Those could stop at 0.05 eV/Å, so either may be a shelf and no true minimum.", "top_above_the_reactants_eV": {"covered": {"rev-vdW-DF2": 0.71, "r²SCAN+rVV10": 0.61, "optB88-vdW": 0.75, "RPBE": 0.78, "range": "0.17 eV, 24% of their mean size (0.14 eV without RPBE)"}, "clean": {"rev-vdW-DF2": 0.04, "r²SCAN+rVV10": 0.01, "optB88-vdW": 0.05, "RPBE": 0.03}}, "top_above_the_free_molecule_eV": {"covered": {"rev-vdW-DF2": 0.63, "r²SCAN+rVV10": 0.54, "optB88-vdW": 0.66, "RPBE": 0.82, "range": "0.28 eV, 42% of their mean size (0.12 eV without RPBE)", "signs": "agree"}, "clean": {"rev-vdW-DF2": -0.4, "r²SCAN+rVV10": -0.56, "optB88-vdW": -0.35, "RPBE": -0.24}}, "top_above_the_products_eV": {"covered": {"rev-vdW-DF2": 0.97, "r²SCAN+rVV10": 1.14, "optB88-vdW": 1.02, "RPBE": 0.97, "range": "0.17 eV, 17% of their mean size (0.17 eV without RPBE)"}, "clean": {"rev-vdW-DF2": 1.13, "r²SCAN+rVV10": 1.23, "optB88-vdW": 1.15, "RPBE": 1.13}}, "reaction_energy_eV": {"covered": {"rev-vdW-DF2": -0.26, "r²SCAN+rVV10": -0.53, "optB88-vdW": -0.27, "RPBE": -0.19, "range": "0.34 eV, 109% of their mean size (0.27 eV without RPBE)", "signs": "agree"}, "clean": {"rev-vdW-DF2": -1.09, "r²SCAN+rVV10": -1.22, "optB88-vdW": -1.1, "RPBE": -1.1}}, "rise_of_the_top_from_the_clean_face_eV": {"rev-vdW-DF2": 1.04, "r²SCAN+rVV10": 1.1, "optB88-vdW": 1.01, "RPBE": 1.06, "range": "0.09 eV, 9% of their mean size (0.09 eV without RPBE)", "signs": "agree"}, "rates": {"about": "By transition-state theory, at kT/h over the highest in free energy of the top and the two sides, with no tunnelling, diffusion or count of equivalent paths. Where two fragments meet, a constant is per site, and is to be multiplied by both coverages. The adsorbate's atoms vibrate harmonically on a rigid slab, with imaginary modes and those under 50 cm⁻¹ raised to that, which understates the entropy of what is loosely bound. They leave out the layer's own vibrations and the entropy of its arrangements.", "°C": [200, 300, 400], "forward": {"rev-vdW-DF2_zero_point_change_to_the_top_eV": -0.01, "rev-vdW-DF2_prefactor_over_the_top_at_300_°C_per_s": "2.1e+10", "log10_rate_constant_per_s": {"rev-vdW-DF2": [3.0, 4.2, 5.0], "r²SCAN+rVV10": [4.1, 5.0, 5.7], "optB88-vdW": [2.6, 3.8, 4.6], "RPBE": [2.3, 3.5, 4.4], "range": [1.8, 1.5, 1.3], "range_without_RPBE": [1.5, 1.2, 1.1]}}, "backward": {"rev-vdW-DF2_zero_point_change_to_the_top_eV": -0.09, "rev-vdW-DF2_prefactor_over_the_top_at_300_°C_per_s": "7.1e+12", "log10_rate_constant_per_s": {"rev-vdW-DF2": [3.5, 5.1, 6.3], "r²SCAN+rVV10": [1.6, 3.6, 5.0], "optB88-vdW": [2.9, 4.7, 5.9], "RPBE": [3.5, 5.1, 6.3], "range": [1.9, 1.5, 1.3], "range_without_RPBE": [1.9, 1.5, 1.3]}}, "from_the_gas": {"about": "Of an ideal gas that is trapped at every collision, and then either leaves or takes this step, on 15 sites a nm².", "collisions_per_site_and_s_at_10_Pa": [57000.0, 52000.0, 48000.0], "log10_chance_per_collision": {"rev-vdW-DF2": [-8.6, -7.4, -6.6], "r²SCAN+rVV10": [-7.5, -6.6, -5.8], "optB88-vdW": [-8.8, -7.6, -6.8], "RPBE": [-10.5, -9.0, -7.9], "range": [3.0, 2.4, 2.1], "range_without_RPBE": [1.3, 1.0, 1.0]}}}, "in_rev-vdW-DF2": {"apart": {"H2*": "no bond to the slab", "H*": "H to 1 Si"}, "along_the_path": {"before": {"eV_against_the_top_on_the_structures_mesh": -0.67, "parting_H1–H2_Å": 0.75, "bonded": "no bond to the slab"}, "top": {"eV_against_the_top_on_the_structures_mesh": 0.0, "parting_H1–H2_Å": 0.94, "bonded": "H to 1 Si (×2)"}, "after": {"eV_against_the_top_on_the_structures_mesh": -0.77, "parting_H1–H2_Å": 2.6, "bonded": "H to 1 Si (×2)"}}, "at_the_top": {"bonds_to_the_slab_Å": {"H1–Si(l)": [1.81], "H2–Si(l)": [1.82]}, "own_bonds_Å": {"H1–H2": 0.94}, "bader_charge_e": -0.29, "bader_charges_e": {"H1": -0.16, "H2": -0.13}, "work_function_eV": {"the_layer_alone": 4.81, "with_it": 4.71}, "wavenumbers_cm-1": "746i 462 670 855 1139 1600", "structure_Å": "H1 0.00 0.00 3.46; H2 -0.08 0.93 3.38; Si(l) 0.62 -0.92 2.03; Si(l) -0.07 2.10 1.97"}}, "notes": ["H2* is bound differently on the clean face (H to 1 Mo (×2)), so the two faces' values are of unlike states."], "doubts": ["Some of these results are doubtful; see the notes after them."], "notes_on_the_results": {"doubts": ["On PET-MAD 8 of 40 starts of H2* on the clean face broke up, so it may split as it lands. Its state is only the lowest that stayed whole."]}, "run_times": ["a search for a fragment's layers with the learned potential PET-MAD (92 atoms): 1,812 s on 16 vCPUs (AMD EPYC).", "anneals by molecular dynamics, and relaxations with a learned potential, and not DFT (84 atoms): 105 s on one shared H100.", "relaxations with a learned potential, and not DFT (84 atoms): 1 s on one shared H100.", "rev-vdW-DF2 relaxation of a slab in our DFT code, 5 runs (84 atoms): 107 to 318 s each on 16 vCPUs (AMD EPYC, Intel Xeon).", "rev-vdW-DF2 single point on a slab in our DFT code, with a search for lower electronic states, 4 runs (84 to 86 atoms): 30 to 1,138 s each on 16 vCPUs (AMD EPYC, Intel Xeon).", "a search for a fragment's poses with the learned potential PET-MAD (86 atoms): 168 s on 16 vCPUs (AMD EPYC).", "a search for a step's saddles with the learned potential PET-MAD (86 atoms): 1,057 s on 16 vCPUs (AMD EPYC).", "rev-vdW-DF2 search for a saddle and its ends in our DFT code, with the learned potential PET-MAD choosing the steps (86 atoms): 1,678 s on 16 vCPUs (Intel Xeon).", "r²SCAN+rVV10 single point on a slab in our DFT code, with a search for lower electronic states, 2 runs (84 to 86 atoms): 167 to 191 s each on 16 vCPUs (AMD EPYC).", "optB88-vdW single point on a slab in our DFT code, with a search for lower electronic states, 2 runs (84 to 86 atoms): 110 to 183 s each on 16 vCPUs (Intel Xeon).", "RPBE single point on a slab in our DFT code, with a search for lower electronic states, 2 runs (84 to 86 atoms): 90 to 106 s each on 16 vCPUs (AMD EPYC, Intel Xeon).", "rev-vdW-DF2 force constants of an adsorbate by finite differences in our DFT code (86 atoms): 184 s on 16 vCPUs (AMD EPYC)."]}